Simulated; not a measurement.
{"formula": "GaAlAs2", "space_group": "I-42d", "property": "Seebeck coefficient against doping and temperature", "of": {"carriers": "electrons"}, "method": {"name": "Boltzmann equation at a constant relaxation time, on r²SCAN's bands with spin–orbit coupling", "program": "The DFT code and BoltzTraP2 26.3.1"}, "notes": ["BoltzTraP2 interpolated the bands from 356 k-points that symmetry leaves distinct, and misses further points near the edges by about 2 meV.", "Each mass is that of one parabolic band with as many electrons and the same conductivity or Seebeck coefficient.", "The values without an axis are for grains of all orientations side by side.", "While one sign of carrier conducts, the coefficient depends on how the relaxation time changes with energy, and not on its length. The second set of values has scattering in proportion to the density of states, which in doped crystals missed measurements by more, nearly always falling short, and sometimes had the wrong sign.", "Doping only moves the Fermi level in the static crystal's bands, which is crude at 10²¹ per cm³. Phonon drag and polarons are left out, and whether the crystal can be so doped or so heated isn't calculated.", "The remaining notes are on the crystal's structure and ground state.", "The gap in r²SCAN is typically 20 to 30% too narrow, by our tests."], "caution": "Some of these results are doubtful; see the notes after them.", "structure": {"cell": {"a": 5.672, "c": 11.349}, "sites": [["Ga", "4a", 0, 0, 0], ["Al", "4b", 0, 0, 0.5], ["As", "8d", 0.2501, 0.25, 0.125]], "relaxed_in": "r²SCAN", "starting_structure": "a calculated one from the Alexandria database"}, "values": {"net_doping_per_cm3": [1e+18, 1e+19, 1e+20, 1e+21], "seebeck_coefficient_microvolt_per_K": {"300 K": [-514, -319, -148, -51], "600 K": [-627, -430, -242, -98], "900 K": [-693, -495, -302, -136]}, "seebeck_coefficient_with_scattering_by_density_of_states_microvolt_per_K": {"300 K": [-450, -257, -92, -21], "600 K": [-550, -354, -170, -49], "900 K": [-612, -415, -224, -76]}, "seebeck_coefficient_by_axis_microvolt_per_K": {"a": {"300 K": [-514, -319, -150, -53], "600 K": [-629, -432, -245, -100], "900 K": [-697, -499, -305, -139]}, "c": {"300 K": [-513, -317, -146, -46], "600 K": [-622, -424, -236, -92], "900 K": [-686, -488, -294, -129]}}, "conductivity_over_relaxation_time_1e18_per_ohm_m_s": {"300 K": [0.083, 0.83, 8.1, 77], "600 K": [0.08, 0.8, 7.9, 75], "900 K": [0.077, 0.77, 7.7, 72]}, "conductivity_over_relaxation_time_by_axis_1e18_per_ohm_m_s": {"a": {"300 K": [0.083, 0.83, 8.1, 80], "600 K": [0.081, 0.81, 8.0, 78], "900 K": [0.079, 0.79, 7.9, 76]}, "c": {"300 K": [0.083, 0.83, 8.0, 71], "600 K": [0.078, 0.78, 7.7, 68], "900 K": [0.073, 0.73, 7.2, 65]}}, "undoped_seebeck_coefficient_microvolt_per_K": {"900 K": -268}, "undoped_seebeck_coefficient_with_scattering_by_density_of_states_microvolt_per_K": {"900 K": 11}, "undoped_seebeck_coefficient_by_axis_microvolt_per_K": {"a": {"900 K": -284}, "c": {"900 K": -234}}, "undoped_conductivity_over_relaxation_time_1e18_per_ohm_m_s": {"900 K": 0.00034}, "undoped_conductivity_over_relaxation_time_by_axis_1e18_per_ohm_m_s": {"a": {"900 K": 0.00035}, "c": {"900 K": 0.00034}}, "undoped_carriers_of_each_sign_per_cm3": {"900 K": 2700000000000000.0}, "fermi_level_above_the_conduction_band_bottom_eV": {"300 K": [-0.08, -0.02, 0.06, 0.25], "600 K": [-0.23, -0.11, 0.02, 0.24], "900 K": [-0.41, -0.23, -0.04, 0.21]}, "conductivity_mass_in_electron_masses": {"300 K": [0.34, 0.34, 0.35, 0.37], "600 K": [0.35, 0.35, 0.36, 0.38], "900 K": [0.37, 0.37, 0.37, 0.39]}, "seebeck_mass_in_electron_masses": {"300 K": [1.2, 1.2, 1.3, 1.7], "600 K": [1.4, 1.4, 1.5, 1.8], "900 K": [1.6, 1.6, 1.6, 1.8]}, "highest_power_factor_over_relaxation_time_1e10_W_per_m_K2_s": {"300 K": 22, "600 K": 72, "900 K": 130}, "doping_at_that_power_factor_per_cm3": {"300 K": 4e+20, "600 K": 9e+20, "900 K": 1e+21}, "seebeck_coefficient_at_that_power_factor_microvolt_per_K": {"300 K": -84, "600 K": -103, "900 K": -136}, "with_a_coefficient_of_at_least_100_microvolt_per_K": {"highest_power_factor_over_relaxation_time_1e10_W_per_m_K2_s": {"300 K": 21}, "doping_at_that_power_factor_per_cm3": {"300 K": 3e+20}, "seebeck_coefficient_at_that_power_factor_microvolt_per_K": {"300 K": -101}}, "gap_of_these_bands_eV": 1.7}, "ground_state": {"method": "r²SCAN", "program": "dft", "energy_above_hull_meV_per_atom": 4, "magnetic_order": "none"}, "notes_on_the_results": {"notes": ["The bands have a gap of 1.70 eV, against a gap of 1.79 eV without spin–orbit coupling.", "Within 0.3 eV of their bottom, the conduction bands have minima at Γ (one valley, shared by 2 bands), at the zone-boundary point k = (0, 0, 1) (one valley, shared by 2 bands, 0.01 eV higher), at the zone-boundary point k = (0.5, 0.5, 0) (2 valleys, shared by 2 bands, 0.09 eV higher) and at the zone-boundary point k = (0, 0, 1) (one valley, shared by 2 bands, 0.28 eV higher). Here k is in the reciprocal axes of the conventional cell. Valleys with a barrier of under 15 meV between them count as one.", "The undoped values hang on the gap, and the coefficient above all on the assumption that electrons and holes have the same relaxation time. At 900 K the two sets disagree even in its sign, so the bands alone don't settle it. At 900 K they hold only for a perfect crystal, since a real one's defects can outnumber so few carriers. At 900 K the coefficient can be tens of μV/K off, since the sums count no state over 18 kT from the Fermi level. At 300 and 600 K the gap is too wide for the sums to give them.", "The highest power factor is sought among the dopings of 10¹⁷ to 10²¹ per cm³ that give the coefficient the carriers' own sign, and leave the Fermi level within 0.5 eV of the gap. At 900 K it is still rising at one of those limits. At 300 K its coefficient is under 100 μV/K in size, so the carriers' own conduction of heat would leave a poor thermoelectric."], "on_the_method": {"known_error": "In our only tests with gaps over 1 eV in r²SCAN, on three oxides and TiCoSb, whose gaps reach 2.2 eV, it fell short of all 14 measured coefficients, typically by a third."}}, "run_times": {"this_property": ["r²SCAN+SOC single point with band energies, 4 runs (8 atoms, 75 k-points): from 10 s (bands at 38 k-points) to 38 s (bands at 204 k-points) on 16 vCPUs (AMD EPYC), summing to 93 s.", "BoltzTraP2, band interpolation and Boltzmann transport (8 atoms, 22 bands, 356 irreducible k-points): 14 s on 4 vCPUs (AMD EPYC).", "BoltzTraP2, band interpolation and search for valleys (8 atoms, 22 bands, 356 irreducible k-points): 17 s on 4 vCPUs (AMD EPYC).", "Together these used 27 vCPU-minutes."]}}